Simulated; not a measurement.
{"formula": "Sr5Pu5O18", "space_group": "P-1", "property": "electric field gradients and quadrupole couplings", "method": {"name": "r²SCAN+U (U = 1 eV on Pu)", "program": "dft", "known_error": "In our tests on 74 crystals, none a known magnet or with a U, 83 quadrupole couplings lay typically 10% from the measured ones, but small ones can be far off, and in four salts with nearly degenerate d orbitals Fe's Mössbauer splittings were mostly 1.6 to 3 times too large."}, "notes": ["The gradients are for atoms at rest. Vzz is the tensor's principal value of largest size. A coupling is the size of eQVzz/h, for the isotope's tabulated quadrupole moment Q (Stone, IAEA, INDC(NDS)-0833, 2021). A site's number counts its element's sites in the structure's order.", "Spin–orbit coupling is left out, which can move the gradients at and beside Pu. In our tests it moved some heavy elements' by next to nothing, and Bi's in Bi₂Se₃ by over half.", "The gradients are those of the magnetic state, whose order, uneven filling of the orbitals or slight distortion can give a site a gradient or an asymmetry that the structure's symmetry forbids. Where it makes a site's atoms differ, the largest is given. An NQR line leaves out the hyperfine field of that order, which would split it.", "The remaining notes are on the crystal's structure and ground state.", "r²SCAN+U can choose the wrong magnetic order, or give one to a crystal that really has none."], "caution": "Some of these results are doubtful; see the notes after them.", "values": {"sites": {"Sr1": {"Vzz_1e21_V_per_m2": -7.59, "asymmetry": 0.25, "isotope": "87Sr", "quadrupole_coupling_size_MHz": 56.0, "highest_NQR_line_MHz": 9.28}, "Sr2": {"Vzz_1e21_V_per_m2": 3.39, "asymmetry": 0.61, "isotope": "87Sr", "quadrupole_coupling_size_MHz": 25.0, "highest_NQR_line_MHz": 4.04}, "Sr3": {"Vzz_1e21_V_per_m2": 2.05, "asymmetry": 0.74, "isotope": "87Sr", "quadrupole_coupling_size_MHz": 15.1, "highest_NQR_line_MHz": 2.4}, "Pu1": {"Vzz_1e21_V_per_m2": null}, "Pu2": {"Vzz_1e21_V_per_m2": null}, "Pu3": {"Vzz_1e21_V_per_m2": null}, "O1": {"Vzz_1e21_V_per_m2": -4.33, "asymmetry": 0.79, "Vzz_axis": "at 84° to its shortest bond (to Pu)", "isotope": "17O", "quadrupole_coupling_size_MHz": 2.68, "highest_NQR_line_MHz": 0.733}, "O2": {"Vzz_1e21_V_per_m2": 4.57, "asymmetry": 0.47, "Vzz_axis": "towards a neighbouring Pu", "isotope": "17O", "quadrupole_coupling_size_MHz": 2.83, "highest_NQR_line_MHz": 0.816}, "O3": {"Vzz_1e21_V_per_m2": 1.81, "asymmetry": 0.89, "Vzz_axis": "towards a neighbouring Pu", "isotope": "17O", "quadrupole_coupling_size_MHz": 1.12, "highest_NQR_line_MHz": 0.301}, "O4": {"Vzz_1e21_V_per_m2": 4.05, "asymmetry": 0.25, "Vzz_axis": "towards a neighbouring Pu", "isotope": "17O", "quadrupole_coupling_size_MHz": 2.51, "highest_NQR_line_MHz": 0.743}, "O5": {"Vzz_1e21_V_per_m2": 4.21, "asymmetry": 0.2, "Vzz_axis": "towards a neighbouring Pu", "isotope": "17O", "quadrupole_coupling_size_MHz": 2.61, "highest_NQR_line_MHz": 0.776}, "O6": {"Vzz_1e21_V_per_m2": 4.25, "asymmetry": 0.09, "Vzz_axis": "towards a neighbouring Pu", "isotope": "17O", "quadrupole_coupling_size_MHz": 2.63, "highest_NQR_line_MHz": 0.788}, "O7": {"Vzz_1e21_V_per_m2": -2.84, "asymmetry": 0.38, "Vzz_axis": "at 84° to its shortest bond (to Pu)", "isotope": "17O", "quadrupole_coupling_size_MHz": 1.76, "highest_NQR_line_MHz": 0.515}, "O8": {"Vzz_1e21_V_per_m2": 4.04, "asymmetry": 0.4, "Vzz_axis": "towards a neighbouring Pu", "isotope": "17O", "quadrupole_coupling_size_MHz": 2.5, "highest_NQR_line_MHz": 0.728}, "O9": {"Vzz_1e21_V_per_m2": -2.98, "asymmetry": 0.29, "Vzz_axis": "at 83° to its shortest bond (to Pu)", "isotope": "17O", "quadrupole_coupling_size_MHz": 1.84, "highest_NQR_line_MHz": 0.544}}}, "structure": {"cell": {"a": 6.966, "b": 7.618, "c": 8.625, "alpha": 99.83, "beta": 97.49, "gamma": 107.42}, "sites": [["Sr", "1a", 0, 0, 0], ["Sr", "2i", 0.199, 0.3969, 0.4207], ["Sr", "2i", 0.4032, 0.8059, 0.8061], ["Pu", "1c", 0, 0.5, 0], ["Pu", "2i", 0.2125, 0.9228, 0.4159], ["Pu", "2i", 0.3803, 0.3023, 0.8065], ["O", "2i", 0.0123, 0.7299, 0.167], ["O", "2i", 0.0177, 0.6688, 0.8497], ["O", "2i", 0.1365, 0.1514, 0.5871], ["O", "2i", 0.1748, 0.7169, 0.5335], ["O", "2i", 0.247, 0.109, 0.282], ["O", "2i", 0.3339, 0.103, 0.9317], ["O", "2i", 0.3334, 0.5589, 0.0027], ["O", "2i", 0.4564, 0.4986, 0.6828], ["O", "2i", 0.5043, 0.897, 0.3489]], "relaxed_in": "r²SCAN+U (U = 1 eV on Pu)", "starting_structure": "a guess, made by putting other elements into another crystal's structure, and relaxing or resizing it with learned potentials"}, "ground_state": {"method": "r²SCAN+U", "program": "dft", "energy_above_hull_meV_per_atom": 0, "magnetic_order": "antiferromagnetic"}, "notes_on_the_results": {"notes": ["In 10²¹ V/m², Vzz comes out as −50.2 (asymmetry 0.54) at Pu1, −40.2 (asymmetry 0.47) at Pu2 and −53.6 (asymmetry 0.57) at Pu3. That isn't given as a value, since the f shell may be partly filled, and this calculation can't be relied on for which of its orbitals are filled.", "By Löwdin's projections, O1's p orbital along the axis of Vzz holds 1.67 electrons, and the two across it 1.54 each on average; O2's p orbital along the axis of Vzz holds 1.47 electrons, and the two across it 1.63 each on average; O6's p orbital along the axis of Vzz holds 1.49 electrons, and the two across it 1.63 each on average. These counts move charge from anions to cations, so they compare only between sites with like neighbours, and to about 0.03 electron. In our tests an imbalance of under 0.2 electron followed the gradient poorly.", "Where the asymmetry is near 1, Vzz's sign and axis say little.", "The remaining notes are on the crystal's structure and ground state.", "The ground state's moments on plutonium are the spins alone, without the orbital moments that spin–orbit coupling brings. The real moments on plutonium, and their order, may be quite different, or they may vanish.", "The electrons with a U may settle in several states, and this is the lowest that a search found in this cell."]}, "run_times": {"this_property": ["r²SCAN+U single point with electric field gradients (56 atoms, 64 k-points, spin-polarised): 9.3 min on 16 vCPUs (Intel Xeon).", "r²SCAN+U single point (56 atoms, 64 k-points, spin-polarised): 3.4 min on 16 vCPUs (AMD EPYC).", "Together these used 3.4 vCPU-hours."]}}